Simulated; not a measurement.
{"step": "Ru(C2H5)Cl3* + H* → RuCl3* + C2H6*", "face": "RuAl(110)", "about": "Part of a network of reactions for the thermal atomic layer deposition of RuAl on itself. The slab was cut from the crystal at rev-vdW-DF2's lattice (a = 2.993 Å), and is 6.3 Å thick, with its lowest 50% of atoms held and Al and Ru outermost. In rev-vdW-DF2 its surface energy is 42% above that of the lowest face that was tried, (100), at chemical potentials midway between those of the film's equilibria with its two neighbouring solids. In rev-vdW-DF2's tests of this slab with Cl, CO and an adatom, a finer k-mesh than the energies' moved an energy of adsorption by up to 0.007 eV (0.4%), a wider cell (where the site was the same) by 0.01 eV (0.6%), and more held layers by 0.05 eV (2.7%), where the percentages are of those energies' mean size. The clean slab has no moment in rev-vdW-DF2, but r²SCAN+rVV10 has a magnetic state that is 1 meV an atom lower, which isn't used.", "method": "Plane-wave PAW DFT in our DFT code. rev-vdW-DF2 made the structures and vibrations, from starts that learned potentials proposed, and r²SCAN+rVV10, optB88-vdW and RPBE are single points on those structures. optB88-vdW is close kin to rev-vdW-DF2, so their agreement shows little, and RPBE has no dispersion, so it binds large fragments too weakly. A star marks what is adsorbed. Each fragment is alone in its cell on a clean face, where a film that grows is crowded and rough. Energies are electronic, with no zero-point energy unless they say so. The slab is Al32Ru32, with its lowest 32 atoms held, in a cell of 1.01 nm² by 25 Å, with a dipole correction. Its k-mesh is 2×2 shifted for structures and 3×3 for energies, which are extrapolated from a Gaussian smearing of 0.2 eV. Each energy had a search for lower electronic states. rev-vdW-DF2's also tested for a magnet, and the other methods have spin only where it found one. Wavenumbers are with the slab held still, so by the reduced mass the stretch of a bond to one of its atoms is too low, by up to about half where that atom is much the lighter. Reactants and products are each at their lowest found, and apart, from runs that aren't among those timed here. Atoms count as bonded within 1.22 times the sum of their covalent radii plus 0.1 Å, and hollows of different stacking aren't told apart.", "search": "The learned potential PET-MAD began 18 scans and 40 guesses with the bonds half made, and refined the lowest, which it also tried at 24 other places. Another learned potential climbed from 32 copies of the lowest tops. DFT tried 3 of the lowest paths, and a lower one may exist. Moves between sites and conformers are taken to be faster than the step. One calculator jumped between all these structures, which is the likely cause of any warning on its trajectory's energy.", "known_errors": ["Against 15 barriers of small molecules on Ru, Rh, Ir and NiAl, derived from measurements (three are those of functionals that match molecular beams, one of them RPBE), the mean absolute error was 0.41 eV (46% of the mean size) in rev-vdW-DF2, 0.50 (55%) in r²SCAN+rVV10, 0.35 (39%) in optB88-vdW and 0.16 (18%) in RPBE. On average rev-vdW-DF2 put the 7 from the gas 0.56 eV (77%) too low, the 5 splittings on the surface 0.29 eV (31%) too low and the 3 recombinations 0.28 eV (22%) too high. In rev-vdW-DF2, 29 differences between them of over 0.2 eV (0.87 on average) were 58% off, and 86% had the right sign. So rev-vdW-DF2 missed our pass mark (0.2 eV and 25%, with differences under 50% off and 85% right in sign). RPBE met it. Trends between faces are barely tested. No measured case had a halogen, a precursor or a large ligand, or was on Mo or a silicide.", "In all 26 whole reactions that were checked against tabulated enthalpies (of metal halides, carbonyls and RuO₄), all four methods put the way from the gaseous precursor to the film too far uphill, by a mean 1.6 to 1.9 eV a molecule (47% to 57% of the mean size). Their spread doesn't show this error, and how it's shared among the steps is unknown.", "A random 162 steps were searched again on PET-MAD alone, about three times as hard and from another seed. In rev-vdW-DF2 its top was over 0.1 eV lower (about 14% of a typical barrier) in 24, and that much higher in 11. Only 10 of the lower ones were converged saddles that lead to the products, and those were at most 0.5 eV lower.", "As a test of the program alone, VASP made r²SCAN+rVV10 single points on the same structures for 1099 steps of smaller fragments without spin. Its barriers differed from our DFT code's by a mean 0.004 eV (0.6% of their mean size), and by at most 0.03."], "outcome": "The top is a saddle that was converged on DFT's forces, with a negative curvature along its mode. DFT relaxations from its two sides gave the structures before and after it. Those could stop at 0.05 eV/Å, so either may be a shelf and no true minimum. It's the highest point of a path of several stages, not all of which DFT followed.", "top_above_the_reactants_eV": {"rev-vdW-DF2": 0.85, "r²SCAN+rVV10": 1.01, "optB88-vdW": 0.78, "RPBE": 0.74, "range": "0.27 eV, 32% of their mean size (0.23 eV without RPBE)"}, "reaction_energy_eV": {"rev-vdW-DF2": 0.55, "r²SCAN+rVV10": 0.69, "optB88-vdW": 0.49, "RPBE": 0.38, "range": "0.31 eV, 59% of their mean size (0.20 eV without RPBE)", "signs": "agree"}, "rates": {"about": "By transition-state theory, at kT/h over the highest in free energy of the top and the two sides, with no tunnelling, diffusion or count of equivalent paths. Where two fragments meet, a constant is per site, and is to be multiplied by both coverages. The adsorbate's atoms vibrate harmonically on a rigid slab, with imaginary modes and those under 50 cm⁻¹ raised to that, which understates the entropy of what is loosely bound.", "°C": [200, 300, 400], "forward": {"rev-vdW-DF2_zero_point_change_to_the_top_eV": 0.03, "rev-vdW-DF2_prefactor_over_the_top_at_300_°C_per_s": "2.2e+13", "log10_rate_constant_per_s": {"rev-vdW-DF2": [3.9, 5.6, 6.8], "r²SCAN+rVV10": [2.2, 4.2, 5.6], "optB88-vdW": [4.7, 6.3, 7.4], "RPBE": [5.1, 6.6, 7.6], "range": [2.9, 2.4, 2.0], "range_without_RPBE": [2.5, 2.1, 1.8]}}, "backward": {"rev-vdW-DF2_zero_point_change_to_the_top_eV": -0.09, "rev-vdW-DF2_prefactor_over_the_top_at_300_°C_per_s": "2.8e+11", "log10_rate_constant_per_s": {"rev-vdW-DF2": [9.2, 9.6, 9.8], "r²SCAN+rVV10": [9.0, 9.4, 9.7], "optB88-vdW": [9.4, 9.7, 10.0], "RPBE": [8.5, 9.0, 9.4], "range": [0.9, 0.7, 0.6], "range_without_RPBE": [0.4, 0.3, 0.3]}}}, "in_rev-vdW-DF2": {"apart": {"Ru(C2H5)Cl3*": "Ru to 1 Al and 2 Ru; C to 1 Ru; H to 1 Ru; Cl to 1 Ru (×3)", "H*": "H to 2 Ru", "RuCl3*": "Ru to 2 Al and 2 Ru; Cl to 1 Ru; Cl to 2 Ru (×2)", "C2H6*": "no bond to the slab"}, "along_the_path": {"before": {"eV_against_the_top_on_the_structures_mesh": -0.14, "parting_Ru1–C2_Å": 2.17, "forming_C2–H12_Å": 2.13, "bonded": "Ru to 1 Al; Cl to 1 Ru (×3); H to 1 Ru"}, "top": {"eV_against_the_top_on_the_structures_mesh": 0.0, "parting_Ru1–C2_Å": 2.26, "forming_C2–H12_Å": 1.51, "bonded": "Ru to 1 Al and 1 Ru; Cl to 1 Ru (×3); H to 1 Ru"}, "after": {"eV_against_the_top_on_the_structures_mesh": -0.2, "parting_Ru1–C2_Å": 2.67, "forming_C2–H12_Å": 1.15, "bonded": "Ru to 1 Al and 2 Ru; Cl to 1 Ru (×3)"}}, "at_the_top": {"bonds_to_the_slab_Å": {"Ru1–Al(s)": [2.38], "Ru1–Ru(s)": [3.04], "Cl9–Ru(s)": [2.43], "Cl10–Ru(s)": [2.38], "Cl11–Ru(s)": [2.41], "H12–Ru(s)": [1.93]}, "own_bonds_Å": {"Ru1–C2": 2.26, "C2–C5": 1.52, "Ru1–Cl9": 2.43, "Ru1–Cl10": 2.37, "Ru1–Cl11": 2.39, "Ru1–H12": 1.73}, "bader_charge_e": -1.23, "bader_charges_e": {"Ru1": 0.25, "C2": -0.11, "C5": 0.02, "Cl9": -0.49, "Cl10": -0.44, "Cl11": -0.47}, "work_function_eV": {"clean": 4.91, "with_it": 4.78}, "d_band_centre_of_the_bonded_atoms_when_clean_eV": -0.83, "largest_move_of_a_slab_atom_Å": 0.26, "wavenumbers_cm-1": "467i 35 47 54 111 131 139 151 164 172 213 218 225 236 241 268 278 322 398 637 755 926 956 1026 1146 1208 1338 1397 1408 1425 1517 2834 2918 2958 3005 3023", "structure_Å": "Ru1 0.00 0.00 2.08; C2 -0.26 1.89 3.29; H3 -0.10 1.20 4.14; H4 -1.30 2.22 3.30; C5 0.72 3.05 3.35; H6 0.56 3.76 2.51; H7 0.56 3.61 4.28; H8 1.77 2.72 3.33; Cl9 0.31 -2.39 2.40; Cl10 -2.29 -0.36 2.55; Cl11 2.35 0.14 2.49; H12 -0.24 1.69 1.80; Al(s) 0.06 -0.39 -0.26; Ru(s) -0.81 2.05 -0.01; Ru(s) 0.86 -2.85 0.08; Ru(s) -2.50 -0.36 0.18; Ru(s) 2.64 -0.30 0.14"}}, "run_times": ["a search for a fragment's poses with the learned potential PET-MAD (75 atoms): 973 s on 16 vCPUs (Intel Xeon).", "a search for a step's saddles with the learned potential PET-MAD (76 atoms): 1,236 s on 16 vCPUs (Intel Xeon).", "rev-vdW-DF2 search for a saddle and its ends in our DFT code, with the learned potential PET-MAD choosing the steps, 2 runs (76 atoms): 271 to 804 s each on 16 vCPUs (AMD EPYC).", "rev-vdW-DF2 relaxation of a slab in our DFT code (64 atoms): 22 s on 16 vCPUs (AMD EPYC).", "rev-vdW-DF2 single point on a slab in our DFT code, with a search for lower electronic states, 3 runs (64 to 76 atoms): 15 to 615 s each on 16 vCPUs (AMD EPYC, Intel Xeon).", "r²SCAN+rVV10 single point on a slab in our DFT code, with a search for lower electronic states, 2 runs (64 to 76 atoms): 122 to 202 s each on 16 vCPUs (AMD EPYC, Intel Xeon).", "optB88-vdW single point on a slab in our DFT code, with a search for lower electronic states, 2 runs (64 to 76 atoms): 29 to 51 s each on 16 vCPUs (AMD EPYC).", "RPBE single point on a slab in our DFT code, with a search for lower electronic states, 2 runs (64 to 76 atoms): 24 to 28 s each on 16 vCPUs (AMD EPYC).", "searches for saddles and their ends with a learned potential, and not DFT (76 atoms): 16 s on one shared H100.", "rev-vdW-DF2 force constants of an adsorbate by finite differences in our DFT code, 2 runs (76 atoms): 433 to 712 s each on 16 vCPUs (AMD EPYC, Intel Xeon)."]}